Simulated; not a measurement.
{"material": "amorphous Ta₀.₈Dy₀.₂O₁.₉₇N₀.₂₂ on 4H-SiC", "family": "amorphous insulators on GaN and silicon carbide", "design": {"channel": "4H-SiC", "host": "Ta", "guest": "Dy", "share": 0.2, "nitrogen": 0.1}, "what": "one periodic stack of amorphous Ta₀.₈Dy₀.₂O₁.₉₇N₀.₂₂ and 4H-SiC(0001), with two interfaces", "formula": "Dy6Ta24C120H24N8O69Si120", "method": "Quenched from the melt with the learned potential PET-MAD, and partly relaxed in r²SCAN (our DFT code) with the channel's inner planes held. The barriers use this stack's line-up, HSE06 edges for the channel, and dielectric-dependent PBE0 edges for the vibrating glass. The channel is two mirrored halves, whose backs are capped with hydrogen and face each other across a gap.", "check_against_measurements": {"summary": "Barriers for holes were compared with 18 photoemission values from three groups, mostly of simple oxides on GaN. A change of insulator within one group's values was 0.63 eV off, against 1.03 eV for predicting no change, but among the metal oxides alone it was hardly better than predicting no change. Barriers for electrons failed the same check (1.6 eV off, no better than no change), and oxynitrides, the interface's own dipole and the other properties are unchecked.", "properties": {"barrier for holes": {"bar": "missed, with an error in a change of 0.63 eV, where 0.5 was allowed and predicting no change gives 1.03", "least_change_taken_as_resolved": "0.65 eV"}}, "failed": {"barrier for electrons": "an error in a change of 1.63 eV, against a bar of 0.50 and 1.60 for predicting no change"}}, "known_limit": "Against 12 measured cases on GaN and SiC, ten of this method's conduction edges were within about 0.8 eV, as often high as low. MgO's was about 3 eV too low, and that of an oxide of Al and Ti 1.5 eV too high. So a change in the barrier for electrons between insulators was no better than predicting none. Where our DFT code holds a lanthanide's 4f shell in the core, it uses pslibrary's PAW files with an added f projector. That projector was set by agreement with VASP, so a repeat in VASP isn't wholly independent.", "caveats": ["The learned potential treated Dy as Y. DFT has Dy with its 4f shell in the core, so the edges leave out any 4f levels.", "By our own rule, a cell is partly crystallised if its cations' strongest Bragg peak is over half a perfect crystal's. Glassy ones have 0.15 to 0.4 of it, and some lie between.", "The hybrid's gaps of these glasses can miss those of real films by about 2 eV either way. Silica's is 9.9 eV against a measured 8.9 (Afanas'ev and Stesmans, 2000), and MgO's barriers on GaN are 2.3 eV for holes and 0.1 for electrons, against a measured 1.2 and 2.8 (Supardan and colleagues, 2019)."], "quench_ps": 13.8, "partly_crystallised": false, "strongest_bragg_peak_of_the_cations": 0.26, "barriers_ev": {"electrons": 0.018, "holes": 1.774}, "r2scan_gap_at_one_k_point_ev": 2.392, "largest_force_left_ev_angstrom": 0.247, "structure_from_learned_potential": {"lattice_angstrom": [[9.228, 5.328, 0.0], [-9.228, 5.328, 0.0], [0.0, 0.0, 45.663]], "sites_fractional": [["Si", 0.9985, 0.4995, 0.5998], ["Si", 0.1633, 0.8298, 0.6005], ["Si", 0.0014, 0.0034, 0.6001], ["Si", 0.169, 0.3371, 0.5987], ["Si", 0.3377, 0.6683, 0.601], ["Si", 0.3364, 0.1698, 0.6008], ["Si", 0.5024, 0.5037, 0.6006], ["Si", 0.6661, 0.8338, 0.601], ["Si", 0.4997, 0.0003, 0.6009], ["Si", 0.6719, 0.3354, 0.5988], ["Si", 0.8342, 0.6658, 0.5999], ["Si", 0.8356, 0.1702, 0.6009], ["C", 0.1679, 0.666, 0.5873], ["C", 0.3319, 0.9992, 0.5876], ["C", 0.1698, 0.1692, 0.5861], ["C", 0.3361, 0.5023, 0.5861], ["C", 0.5011, 0.8359, 0.5865], ["C", 0.5031, 0.3358, 0.587], ["C", 0.6686, 0.6685, 0.5867], ["C", 0.8331, 0.002, 0.5872], ["C", 0.6671, 0.1655, 0.5867], ["C", 0.8354, 0.5017, 0.5851], ["C", 0.0002, 0.8347, 0.5866], ["C", 0.0, 0.3347, 0.586], ["Si", 0.167, 0.6665, 0.5454], ["Si", 0.3328, 0.9995, 0.5455], ["Si", 0.1674, 0.167, 0.545], ["Si", 0.334, 0.5006, 0.545], ["Si", 0.5002, 0.8339, 0.5453], ["Si", 0.5003, 0.334, 0.5453], ["Si", 0.6669, 0.667, 0.5453], ["Si", 0.8329, 0.0003, 0.5455], ["Si", 0.6667, 0.1658, 0.5451], ["Si", 0.8337, 0.5004, 0.5445], ["Si", 1.0, 0.8336, 0.5452], ["Si", 0.9996, 0.3335, 0.5448], ["C", 0.1667, 0.5, 0.5313], ["C", 0.3333, 0.8333, 0.5313], ["C", 0.1667, 1.0, 0.5313], ["C", 0.3333, 0.3333, 0.5313], ["C", 0.5, 0.6667, 0.5313], ["C", 0.5, 0.1667, 0.5313], ["C", 0.6667, 0.5, 0.5313], ["C", 0.8333, 0.8333, 0.5313], ["C", 0.6667, 1.0, 0.5313], ["C", 0.8333, 0.3333, 0.5313], ["C", 0.0, 0.6667, 0.5313], ["C", 0.0, 0.1667, 0.5313], ["Si", 0.1667, 0.5, 0.4899], ["Si", 0.3333, 0.8333, 0.4899], ["Si", 0.1667, 1.0, 0.4899], ["Si", 0.3333, 0.3333, 0.4899], ["Si", 0.5, 0.6667, 0.4899], ["Si", 0.5, 0.1667, 0.4899], ["Si", 0.6667, 0.5, 0.4899], ["Si", 0.8333, 0.8333, 0.4899], ["Si", 0.6667, 1.0, 0.4899], ["Si", 0.8333, 0.3333, 0.4899], ["Si", 0.0, 0.6667, 0.4899], ["Si", 0.0, 0.1667, 0.4899], ["C", 0.1667, 0.6667, 0.476], ["C", 0.3333, 0.0, 0.476], ["C", 0.1667, 0.1667, 0.476], ["C", 0.3333, 0.5, 0.476], ["C", 0.5, 0.8333, 0.476], ["C", 0.5, 0.3333, 0.476], ["C", 0.6667, 0.6667, 0.476], ["C", 0.8333, 0.0, 0.476], ["C", 0.6667, 0.1667, 0.476], ["C", 0.8333, 0.5, 0.476], ["C", 0.0, 0.8333, 0.476], ["C", 0.0, 0.3333, 0.476], ["Si", 0.1667, 0.6667, 0.4347], ["Si", 0.3333, 0.0, 0.4347], ["Si", 0.1667, 0.1667, 0.4347], ["Si", 0.3333, 0.5, 0.4347], ["Si", 0.5, 0.8333, 0.4347], ["Si", 0.5, 0.3333, 0.4347], ["Si", 0.6667, 0.6667, 0.4347], ["Si", 0.8333, 0.0, 0.4347], ["Si", 0.6667, 0.1667, 0.4347], ["Si", 0.8333, 0.5, 0.4347], ["Si", 0.0, 0.8333, 0.4347], ["Si", 0.0, 0.3333, 0.4347], ["C", 1.0, 0.5, 0.4211], ["C", 0.1667, 0.8333, 0.4211], ["C", 0.0, 0.0, 0.4211], ["C", 0.1667, 0.3333, 0.4211], ["C", 0.3333, 0.6667, 0.4211], ["C", 0.3333, 0.1667, 0.4211], ["C", 0.5, 0.5, 0.4211], ["C", 0.6667, 0.8333, 0.4211], ["C", 0.5, 1.0, 0.4211], ["C", 0.6667, 0.3333, 0.4211], ["C", 0.8333, 0.6667, 0.4211], ["C", 0.8333, 0.1667, 0.4211], ["Si", 1.0, 0.5, 0.3796], ["Si", 0.1667, 0.8333, 0.3796], ["Si", 0.0, 0.0, 0.3796], ["Si", 0.1667, 0.3333, 0.3796], ["Si", 0.3333, 0.6667, 0.3796], ["Si", 0.3333, 0.1667, 0.3796], ["Si", 0.5, 0.5, 0.3796], ["Si", 0.6667, 0.8333, 0.3796], ["Si", 0.5, 1.0, 0.3796], ["Si", 0.6667, 0.3333, 0.3796], ["Si", 0.8333, 0.6667, 0.3796], ["Si", 0.8333, 0.1667, 0.3796], ["C", 0.1667, 0.6667, 0.3658], ["C", 0.3333, 0.0, 0.3658], ["C", 0.1667, 0.1667, 0.3658], ["C", 0.3333, 0.5, 0.3658], ["C", 0.5, 0.8333, 0.3658], ["C", 0.5, 0.3333, 0.3658], ["C", 0.6667, 0.6667, 0.3658], ["C", 0.8333, 0.0, 0.3658], ["C", 0.6667, 0.1667, 0.3658], ["C", 0.8333, 0.5, 0.3658], ["C", 0.0, 0.8333, 0.3658], ["C", 0.0, 0.3333, 0.3658], ["H", 0.1667, 0.6667, 0.3423], ["H", 0.3333, 0.0, 0.3423], ["H", 0.1667, 0.1667, 0.3423], ["H", 0.3333, 0.5, 0.3423], ["H", 0.5, 0.8333, 0.3423], ["H", 0.5, 0.3333, 0.3423], ["H", 0.6667, 0.6667, 0.3423], ["H", 0.8333, 0.0, 0.3423], ["H", 0.6667, 0.1667, 0.3423], ["H", 0.8333, 0.5, 0.3423], ["H", 0.0, 0.8333, 0.3423], ["H", 0.0, 0.3333, 0.3423], ["Si", 0.9993, 0.5035, 0.9999], ["Si", 0.1681, 0.8375, 0.0006], ["Si", 0.0007, 0.0048, 0.0009], ["Si", 0.1737, 0.3412, 0.9986], ["Si", 0.3356, 0.6735, 0.0014], ["Si", 0.338, 0.1722, 0.9976], ["Si", 0.5017, 0.505, 0.0011], ["Si", 0.6634, 0.8368, 0.9991], ["Si", 0.5012, 0.0009, 0.9992], ["Si", 0.6676, 0.3399, 0.0015], ["Si", 0.8371, 0.6728, 0.0011], ["Si", 0.835, 0.1729, 0.9988], ["C", 0.1656, 0.6696, 0.0135], ["C", 0.3355, 0.0043, 0.0128], ["C", 0.17, 0.1718, 0.0123], ["C", 0.3351, 0.5052, 0.0143], ["C", 0.5015, 0.838, 0.0149], ["C", 0.5002, 0.3369, 0.0139], ["C", 0.6689, 0.6722, 0.0134], ["C", 0.8329, 0.0046, 0.0125], ["C", 0.6677, 0.1703, 0.0131], ["C", 0.8349, 0.5048, 0.0145], ["C", 0.003, 0.8394, 0.0147], ["C", 0.0034, 0.3371, 0.0126], ["Si", 0.1662, 0.6671, 0.0551], ["Si", 0.3338, 0.001, 0.0546], ["Si", 0.1677, 0.1677, 0.0545], ["Si", 0.3333, 0.5006, 0.0553], ["Si", 0.5005, 0.8343, 0.0555], ["Si", 0.4996, 0.3334, 0.0552], ["Si", 0.6669, 0.6678, 0.055], ["Si", 0.8329, 0.0009, 0.0547], ["Si", 0.6668, 0.1668, 0.0548], ["Si", 0.8336, 0.5008, 0.0555], ["Si", 0.0008, 0.8345, 0.0556], ["Si", 0.0007, 0.3338, 0.0546], ["C", 0.1667, 0.5, 0.0688], ["C", 0.3333, 0.8333, 0.0688], ["C", 0.1667, 1.0, 0.0688], ["C", 0.3333, 0.3333, 0.0688], ["C", 0.5, 0.6667, 0.0688], ["C", 0.5, 0.1667, 0.0688], ["C", 0.6667, 0.5, 0.0688], ["C", 0.8333, 0.8333, 0.0688], ["C", 0.6667, 1.0, 0.0688], ["C", 0.8333, 0.3333, 0.0688], ["C", 0.0, 0.6667, 0.0688], ["C", 0.0, 0.1667, 0.0688], ["Si", 0.1667, 0.5, 0.1103], ["Si", 0.3333, 0.8333, 0.1103], ["Si", 0.1667, 1.0, 0.1103], ["Si", 0.3333, 0.3333, 0.1103], ["Si", 0.5, 0.6667, 0.1103], ["Si", 0.5, 0.1667, 0.1103], ["Si", 0.6667, 0.5, 0.1103], ["Si", 0.8333, 0.8333, 0.1103], ["Si", 0.6667, 1.0, 0.1103], ["Si", 0.8333, 0.3333, 0.1103], ["Si", 0.0, 0.6667, 0.1103], ["Si", 0.0, 0.1667, 0.1103], ["C", 0.1667, 0.6667, 0.1241], ["C", 0.3333, 0.0, 0.1241], ["C", 0.1667, 0.1667, 0.1241], ["C", 0.3333, 0.5, 0.1241], ["C", 0.5, 0.8333, 0.1241], ["C", 0.5, 0.3333, 0.1241], ["C", 0.6667, 0.6667, 0.1241], ["C", 0.8333, 0.0, 0.1241], ["C", 0.6667, 0.1667, 0.1241], ["C", 0.8333, 0.5, 0.1241], ["C", 0.0, 0.8333, 0.1241], ["C", 0.0, 0.3333, 0.1241], ["Si", 0.1667, 0.6667, 0.1654], ["Si", 0.3333, 0.0, 0.1654], ["Si", 0.1667, 0.1667, 0.1654], ["Si", 0.3333, 0.5, 0.1654], ["Si", 0.5, 0.8333, 0.1654], ["Si", 0.5, 0.3333, 0.1654], ["Si", 0.6667, 0.6667, 0.1654], ["Si", 0.8333, 0.0, 0.1654], ["Si", 0.6667, 0.1667, 0.1654], ["Si", 0.8333, 0.5, 0.1654], ["Si", 0.0, 0.8333, 0.1654], ["Si", 0.0, 0.3333, 0.1654], ["C", 1.0, 0.5, 0.1791], ["C", 0.1667, 0.8333, 0.1791], ["C", 0.0, 0.0, 0.1791], ["C", 0.1667, 0.3333, 0.1791], ["C", 0.3333, 0.6667, 0.1791], ["C", 0.3333, 0.1667, 0.1791], ["C", 0.5, 0.5, 0.1791], ["C", 0.6667, 0.8333, 0.1791], ["C", 0.5, 1.0, 0.1791], ["C", 0.6667, 0.3333, 0.1791], ["C", 0.8333, 0.6667, 0.1791], ["C", 0.8333, 0.1667, 0.1791], ["Si", 1.0, 0.5, 0.2206], ["Si", 0.1667, 0.8333, 0.2206], ["Si", 0.0, 0.0, 0.2206], ["Si", 0.1667, 0.3333, 0.2206], ["Si", 0.3333, 0.6667, 0.2206], ["Si", 0.3333, 0.1667, 0.2206], ["Si", 0.5, 0.5, 0.2206], ["Si", 0.6667, 0.8333, 0.2206], ["Si", 0.5, 1.0, 0.2206], ["Si", 0.6667, 0.3333, 0.2206], ["Si", 0.8333, 0.6667, 0.2206], ["Si", 0.8333, 0.1667, 0.2206], ["C", 0.1667, 0.6667, 0.2344], ["C", 0.3333, 0.0, 0.2344], ["C", 0.1667, 0.1667, 0.2344], ["C", 0.3333, 0.5, 0.2344], ["C", 0.5, 0.8333, 0.2344], ["C", 0.5, 0.3333, 0.2344], ["C", 0.6667, 0.6667, 0.2344], ["C", 0.8333, 0.0, 0.2344], ["C", 0.6667, 0.1667, 0.2344], ["C", 0.8333, 0.5, 0.2344], ["C", 0.0, 0.8333, 0.2344], ["C", 0.0, 0.3333, 0.2344], ["H", 0.1667, 0.6667, 0.2578], ["H", 0.3333, 0.0, 0.2578], ["H", 0.1667, 0.1667, 0.2578], ["H", 0.3333, 0.5, 0.2578], ["H", 0.5, 0.8333, 0.2578], ["H", 0.5, 0.3333, 0.2578], ["H", 0.6667, 0.6667, 0.2578], ["H", 0.8333, 0.0, 0.2578], ["H", 0.6667, 0.1667, 0.2578], ["H", 0.8333, 0.5, 0.2578], ["H", 0.0, 0.8333, 0.2578], ["H", 0.0, 0.3333, 0.2578], ["O", 0.7512, 0.5471, 0.8667], ["Ta", 0.0268, 0.1821, 0.6594], ["Ta", 0.8238, 0.8173, 0.7074], ["Ta", 0.5055, 0.695, 0.666], ["O", 0.9454, 0.6828, 0.8167], ["Ta", 0.9877, 0.4984, 0.8044], ["O", 0.4948, 0.5032, 0.9655], ["O", 0.3621, 0.589, 0.9196], ["O", 0.1115, 0.337, 0.7334], ["O", 0.2625, 0.0765, 0.8606], ["O", 0.1678, 0.6777, 0.8026], ["O", 0.8775, 0.4791, 0.7724], ["O", 0.7929, 0.2032, 0.7458], ["O", 0.8517, 0.191, 0.6374], ["Ta", 0.6044, 0.1292, 0.7655], ["O", 0.4989, 0.99, 0.9634], ["O", 0.6513, 0.8211, 0.6363], ["O", 0.1317, 0.8411, 0.7567], ["O", 0.8381, 0.4875, 0.6886], ["Ta", 0.6942, 0.664, 0.8948], ["O", 0.9773, 0.3165, 0.6887], ["O", 0.6548, 0.2235, 0.9146], ["O", 0.7133, 0.7547, 0.8544], ["O", 0.7588, 0.7601, 0.7964], ["Dy", 0.4302, 0.1977, 0.8267], ["O", 0.2558, 0.6479, 0.735], ["Ta", 0.5087, 0.0267, 0.6787], ["Ta", 0.2778, 0.8371, 0.7323], ["O", 0.9815, 0.8034, 0.6853], ["O", 0.5687, 0.2601, 0.8636], ["O", 0.9934, 0.9929, 0.9642], ["O", 0.3523, 0.1801, 0.962], ["Ta", 0.9842, 0.6466, 0.6627], ["O", 0.8357, 0.1927, 0.9622], ["O", 0.9768, 0.4897, 0.9642], ["O", 0.5001, 0.8402, 0.6881], ["Ta", 0.9272, 0.1677, 0.7267], ["Ta", 0.14, 0.1103, 0.8822], ["O", 0.6411, 0.9483, 0.7827], ["N", 0.4327, 0.9454, 0.7564], ["O", 0.3436, 0.1735, 0.6366], ["Ta", 0.8064, 0.9396, 0.7808], ["O", 0.6271, 0.7892, 0.9069], ["Ta", 0.757, 0.3278, 0.8742], ["Dy", 0.1753, 0.9988, 0.6666], ["O", 0.2011, 0.357, 0.9628], ["N", 0.008, 0.0264, 0.6371], ["Ta", 0.081, 0.2011, 0.8078], ["O", 0.069, 0.9929, 0.8025], ["Ta", 0.8174, 0.339, 0.9416], ["O", 0.1984, 0.2069, 0.6806], ["O", 0.5753, 0.9002, 0.8433], ["O", 0.1437, 0.8132, 0.637], ["Ta", 0.4528, 0.4757, 0.7857], ["Ta", 0.1817, 0.499, 0.7053], ["Ta", 0.7671, 0.9912, 0.8546], ["O", 0.644, 0.8374, 0.9637], ["Ta", 0.4827, 0.7914, 0.9357], ["N", 0.5749, 0.2373, 0.683], ["Dy", 0.7279, 0.4833, 0.7363], ["O", 0.547, 0.493, 0.9103], ["O", 0.1381, 0.2274, 0.8466], ["O", 0.5382, 0.5047, 0.7499], ["O", 0.8762, 0.745, 0.9118], ["O", 0.7864, 0.9383, 0.7373], ["O", 0.7172, 0.1116, 0.6884], ["O", 0.3567, 0.6728, 0.6361], ["O", 0.9329, 0.0051, 0.8788], ["O", 0.8977, 0.4383, 0.9053], ["O", 0.8481, 0.6551, 0.6353], ["Dy", 0.4302, 0.354, 0.6712], ["O", 0.9873, 0.1206, 0.7656], ["O", 0.5021, 0.5105, 0.6365], ["O", 0.9334, 0.0427, 0.6948], ["N", 0.3188, 0.9535, 0.6975], ["O", 0.1482, 0.9849, 0.9141], ["O", 0.1592, 0.3373, 0.6344], ["O", 0.4219, 0.8874, 0.9118], ["O", 0.1573, 0.8393, 0.9638], ["O", 0.5888, 0.1568, 0.8045], ["O", 0.0595, 0.3672, 0.8005], ["O", 0.8734, 0.4167, 0.8382], ["O", 0.3416, 0.6917, 0.9662], ["Ta", 0.7483, 0.6284, 0.8289], ["Ta", 0.7713, 0.2995, 0.669], ["N", 0.8714, 0.0582, 0.8187], ["O", 0.8583, 0.691, 0.9657], ["O", 0.6951, 0.336, 0.634], ["O", 0.8449, 0.7179, 0.7379], ["Ta", 0.0095, 0.8525, 0.9429], ["Dy", 0.4221, 0.0786, 0.9281], ["Dy", 0.4285, 0.8275, 0.8058], ["O", 0.7858, 0.1661, 0.8693], ["O", 0.2507, 0.2764, 0.9057], ["O", 0.6783, 0.3511, 0.9653], ["N", 0.5834, 0.4629, 0.8133], ["Ta", 0.1179, 0.8502, 0.7977], ["O", 0.4972, 0.0057, 0.6374], ["O", 0.2905, 0.2839, 0.7943], ["O", 0.3034, 0.9551, 0.8118], ["Ta", 0.3578, 0.4278, 0.9341], ["O", 0.1258, 0.629, 0.6861], ["O", 0.5672, 0.2634, 0.7497], ["N", 0.3428, 0.5169, 0.6869], ["N", 0.657, 0.6776, 0.6893], ["O", 0.9874, 0.5022, 0.6361], ["O", 0.4201, 0.6229, 0.7961]]}, "structure_after_r2scan": {"lattice_angstrom": [[9.228, 5.328, 0.0], [-9.228, 5.328, 0.0], [0.0, 0.0, 45.663]], "sites_fractional": [["Si", 0.9981, 0.4959, 0.5989], ["Si", 0.1623, 0.8269, 0.6006], ["Si", 0.9978, 0.9984, 0.6005], ["Si", 0.1654, 0.3308, 0.5994], ["Si", 0.3346, 0.6648, 0.6009], ["Si", 0.3332, 0.1654, 0.6011], ["Si", 0.4999, 0.5006, 0.601], ["Si", 0.6626, 0.8304, 0.6014], ["Si", 0.4969, 0.9976, 0.6006], ["Si", 0.6695, 0.3313, 0.599], ["Si", 0.8337, 0.6625, 0.6005], ["Si", 0.834, 0.1662, 0.5995], ["C", 0.1664, 0.6637, 0.587], ["C", 0.3299, 0.9965, 0.5875], ["C", 0.167, 0.1646, 0.5864], ["C", 0.3328, 0.498, 0.5866], ["C", 0.4987, 0.8329, 0.5867], ["C", 0.5009, 0.3327, 0.5876], ["C", 0.6675, 0.6658, 0.5874], ["C", 0.8303, 0.9973, 0.5871], ["C", 0.665, 0.1626, 0.5864], ["C", 0.8332, 0.4979, 0.5854], ["C", 0.9987, 0.8314, 0.5869], ["C", 0.9995, 0.3317, 0.5856], ["Si", 0.1669, 0.6662, 0.5453], ["Si", 0.3322, 0.999, 0.5455], ["Si", 0.1669, 0.1662, 0.5452], ["Si", 0.3332, 0.4996, 0.5453], ["Si", 0.4999, 0.8335, 0.5454], ["Si", 0.4999, 0.3334, 0.5455], ["Si", 0.667, 0.6666, 0.5456], ["Si", 0.8324, 0.9992, 0.5454], ["Si", 0.6662, 0.1653, 0.545], ["Si", 0.8332, 0.4998, 0.5446], ["Si", 0.9997, 0.8331, 0.5454], ["Si", 0.9999, 0.3331, 0.5447], ["C", 0.1667, 0.5, 0.5313], ["C", 0.3333, 0.8333, 0.5313], ["C", 0.1667, 1.0, 0.5313], ["C", 0.3333, 0.3333, 0.5313], ["C", 0.5, 0.6667, 0.5313], ["C", 0.5, 0.1667, 0.5313], ["C", 0.6667, 0.5, 0.5313], ["C", 0.8333, 0.8333, 0.5313], ["C", 0.6667, 1.0, 0.5313], ["C", 0.8333, 0.3333, 0.5313], ["C", 0.0, 0.6667, 0.5313], ["C", 0.0, 0.1667, 0.5313], ["Si", 0.1667, 0.5, 0.4899], ["Si", 0.3333, 0.8333, 0.4899], ["Si", 0.1667, 1.0, 0.4899], ["Si", 0.3333, 0.3333, 0.4899], ["Si", 0.5, 0.6667, 0.4899], ["Si", 0.5, 0.1667, 0.4899], ["Si", 0.6667, 0.5, 0.4899], ["Si", 0.8333, 0.8333, 0.4899], ["Si", 0.6667, 1.0, 0.4899], ["Si", 0.8333, 0.3333, 0.4899], ["Si", 0.0, 0.6667, 0.4899], ["Si", 0.0, 0.1667, 0.4899], ["C", 0.1667, 0.6667, 0.476], ["C", 0.3333, 0.0, 0.476], ["C", 0.1667, 0.1667, 0.476], ["C", 0.3333, 0.5, 0.476], ["C", 0.5, 0.8333, 0.476], ["C", 0.5, 0.3333, 0.476], ["C", 0.6667, 0.6667, 0.476], ["C", 0.8333, 0.0, 0.476], ["C", 0.6667, 0.1667, 0.476], ["C", 0.8333, 0.5, 0.476], ["C", 0.0, 0.8333, 0.476], ["C", 0.0, 0.3333, 0.476], ["Si", 0.1667, 0.6667, 0.4347], ["Si", 0.3333, 0.0, 0.4347], ["Si", 0.1667, 0.1667, 0.4347], ["Si", 0.3333, 0.5, 0.4347], ["Si", 0.5, 0.8333, 0.4347], ["Si", 0.5, 0.3333, 0.4347], ["Si", 0.6667, 0.6667, 0.4347], ["Si", 0.8333, 0.0, 0.4347], ["Si", 0.6667, 0.1667, 0.4347], ["Si", 0.8333, 0.5, 0.4347], ["Si", 0.0, 0.8333, 0.4347], ["Si", 0.0, 0.3333, 0.4347], ["C", 1.0, 0.5, 0.4211], ["C", 0.1667, 0.8333, 0.4211], ["C", 0.0, 0.0, 0.4211], ["C", 0.1667, 0.3333, 0.4211], ["C", 0.3333, 0.6667, 0.4211], ["C", 0.3333, 0.1667, 0.4211], ["C", 0.5, 0.5, 0.4211], ["C", 0.6667, 0.8333, 0.4211], ["C", 0.5, 1.0, 0.4211], ["C", 0.6667, 0.3333, 0.4211], ["C", 0.8333, 0.6667, 0.4211], ["C", 0.8333, 0.1667, 0.4211], ["Si", 1.0, 0.5, 0.3796], ["Si", 0.1667, 0.8333, 0.3796], ["Si", 0.0, 0.0, 0.3796], ["Si", 0.1667, 0.3333, 0.3796], ["Si", 0.3333, 0.6667, 0.3796], ["Si", 0.3333, 0.1667, 0.3796], ["Si", 0.5, 0.5, 0.3796], ["Si", 0.6667, 0.8333, 0.3796], ["Si", 0.5, 1.0, 0.3796], ["Si", 0.6667, 0.3333, 0.3796], ["Si", 0.8333, 0.6667, 0.3796], ["Si", 0.8333, 0.1667, 0.3796], ["C", 0.1667, 0.6667, 0.3658], ["C", 0.3333, 0.0, 0.3658], ["C", 0.1667, 0.1667, 0.3658], ["C", 0.3333, 0.5, 0.3658], ["C", 0.5, 0.8333, 0.3658], ["C", 0.5, 0.3333, 0.3658], ["C", 0.6667, 0.6667, 0.3658], ["C", 0.8333, 0.0, 0.3658], ["C", 0.6667, 0.1667, 0.3658], ["C", 0.8333, 0.5, 0.3658], ["C", 0.0, 0.8333, 0.3658], ["C", 0.0, 0.3333, 0.3658], ["H", 0.1667, 0.6667, 0.3423], ["H", 0.3333, 0.0, 0.3423], ["H", 0.1667, 0.1667, 0.3423], ["H", 0.3333, 0.5, 0.3423], ["H", 0.5, 0.8333, 0.3423], ["H", 0.5, 0.3333, 0.3423], ["H", 0.6667, 0.6667, 0.3423], ["H", 0.8333, 0.0, 0.3423], ["H", 0.6667, 0.1667, 0.3423], ["H", 0.8333, 0.5, 0.3423], ["H", 0.0, 0.8333, 0.3423], ["H", 0.0, 0.3333, 0.3423], ["Si", 0.9972, 0.4992, 0.9991], ["Si", 0.1674, 0.835, 0.0007], ["Si", 0.0004, 0.0001, 0.9995], ["Si", 0.1719, 0.3368, 0.999], ["Si", 0.3354, 0.6701, 0.0004], ["Si", 0.3376, 0.1717, 0.9977], ["Si", 0.5015, 0.5025, 0.0015], ["Si", 0.6614, 0.8324, 0.9984], ["Si", 0.5003, 0.0023, 0.0002], ["Si", 0.6681, 0.337, 0.001], ["Si", 0.8359, 0.6701, 0.0012], ["Si", 0.8333, 0.1682, 0.9994], ["C", 0.1653, 0.6664, 0.0126], ["C", 0.3331, 0.0032, 0.013], ["C", 0.168, 0.1677, 0.0122], ["C", 0.334, 0.5026, 0.0142], ["C", 0.5005, 0.8358, 0.0142], ["C", 0.5008, 0.3347, 0.0138], ["C", 0.6683, 0.6701, 0.0135], ["C", 0.8323, 1.0, 0.0116], ["C", 0.6685, 0.1692, 0.0138], ["C", 0.8347, 0.5027, 0.0142], ["C", 0.0023, 0.8367, 0.0146], ["C", 0.0024, 0.3343, 0.0124], ["Si", 0.1661, 0.6662, 0.0548], ["Si", 0.333, 0.0009, 0.0547], ["Si", 0.1671, 0.1665, 0.0544], ["Si", 0.3331, 0.5003, 0.0552], ["Si", 0.5003, 0.8336, 0.0551], ["Si", 0.4998, 0.3329, 0.0551], ["Si", 0.6668, 0.6675, 0.055], ["Si", 0.8327, 0.9997, 0.0544], ["Si", 0.6671, 0.1669, 0.055], ["Si", 0.8336, 0.5004, 0.0553], ["Si", 0.0007, 0.8343, 0.0555], ["Si", 0.0006, 0.3335, 0.0545], ["C", 0.1667, 0.5, 0.0688], ["C", 0.3333, 0.8333, 0.0688], ["C", 0.1667, 1.0, 0.0688], ["C", 0.3333, 0.3333, 0.0688], ["C", 0.5, 0.6667, 0.0688], ["C", 0.5, 0.1667, 0.0688], ["C", 0.6667, 0.5, 0.0688], ["C", 0.8333, 0.8333, 0.0688], ["C", 0.6667, 1.0, 0.0688], ["C", 0.8333, 0.3333, 0.0688], ["C", 0.0, 0.6667, 0.0688], ["C", 0.0, 0.1667, 0.0688], ["Si", 0.1667, 0.5, 0.1103], ["Si", 0.3333, 0.8333, 0.1103], ["Si", 0.1667, 1.0, 0.1103], ["Si", 0.3333, 0.3333, 0.1103], ["Si", 0.5, 0.6667, 0.1103], ["Si", 0.5, 0.1667, 0.1103], ["Si", 0.6667, 0.5, 0.1103], ["Si", 0.8333, 0.8333, 0.1103], ["Si", 0.6667, 1.0, 0.1103], ["Si", 0.8333, 0.3333, 0.1103], ["Si", 0.0, 0.6667, 0.1103], ["Si", 0.0, 0.1667, 0.1103], ["C", 0.1667, 0.6667, 0.1241], ["C", 0.3333, 0.0, 0.1241], ["C", 0.1667, 0.1667, 0.1241], ["C", 0.3333, 0.5, 0.1241], ["C", 0.5, 0.8333, 0.1241], ["C", 0.5, 0.3333, 0.1241], ["C", 0.6667, 0.6667, 0.1241], ["C", 0.8333, 0.0, 0.1241], ["C", 0.6667, 0.1667, 0.1241], ["C", 0.8333, 0.5, 0.1241], ["C", 0.0, 0.8333, 0.1241], ["C", 0.0, 0.3333, 0.1241], ["Si", 0.1667, 0.6667, 0.1654], ["Si", 0.3333, 0.0, 0.1654], ["Si", 0.1667, 0.1667, 0.1654], ["Si", 0.3333, 0.5, 0.1654], ["Si", 0.5, 0.8333, 0.1654], ["Si", 0.5, 0.3333, 0.1654], ["Si", 0.6667, 0.6667, 0.1654], ["Si", 0.8333, 0.0, 0.1654], ["Si", 0.6667, 0.1667, 0.1654], ["Si", 0.8333, 0.5, 0.1654], ["Si", 0.0, 0.8333, 0.1654], ["Si", 0.0, 0.3333, 0.1654], ["C", 1.0, 0.5, 0.1791], ["C", 0.1667, 0.8333, 0.1791], ["C", 0.0, 0.0, 0.1791], ["C", 0.1667, 0.3333, 0.1791], ["C", 0.3333, 0.6667, 0.1791], ["C", 0.3333, 0.1667, 0.1791], ["C", 0.5, 0.5, 0.1791], ["C", 0.6667, 0.8333, 0.1791], ["C", 0.5, 1.0, 0.1791], ["C", 0.6667, 0.3333, 0.1791], ["C", 0.8333, 0.6667, 0.1791], ["C", 0.8333, 0.1667, 0.1791], ["Si", 1.0, 0.5, 0.2206], ["Si", 0.1667, 0.8333, 0.2206], ["Si", 0.0, 0.0, 0.2206], ["Si", 0.1667, 0.3333, 0.2206], ["Si", 0.3333, 0.6667, 0.2206], ["Si", 0.3333, 0.1667, 0.2206], ["Si", 0.5, 0.5, 0.2206], ["Si", 0.6667, 0.8333, 0.2206], ["Si", 0.5, 1.0, 0.2206], ["Si", 0.6667, 0.3333, 0.2206], ["Si", 0.8333, 0.6667, 0.2206], ["Si", 0.8333, 0.1667, 0.2206], ["C", 0.1667, 0.6667, 0.2344], ["C", 0.3333, 0.0, 0.2344], ["C", 0.1667, 0.1667, 0.2344], ["C", 0.3333, 0.5, 0.2344], ["C", 0.5, 0.8333, 0.2344], ["C", 0.5, 0.3333, 0.2344], ["C", 0.6667, 0.6667, 0.2344], ["C", 0.8333, 0.0, 0.2344], ["C", 0.6667, 0.1667, 0.2344], ["C", 0.8333, 0.5, 0.2344], ["C", 0.0, 0.8333, 0.2344], ["C", 0.0, 0.3333, 0.2344], ["H", 0.1667, 0.6667, 0.2578], ["H", 0.3333, 0.0, 0.2578], ["H", 0.1667, 0.1667, 0.2578], ["H", 0.3333, 0.5, 0.2578], ["H", 0.5, 0.8333, 0.2578], ["H", 0.5, 0.3333, 0.2578], ["H", 0.6667, 0.6667, 0.2578], ["H", 0.8333, 0.0, 0.2578], ["H", 0.6667, 0.1667, 0.2578], ["H", 0.8333, 0.5, 0.2578], ["H", 0.0, 0.8333, 0.2578], ["H", 0.0, 0.3333, 0.2578], ["O", 0.7209, 0.4685, 0.8691], ["Ta", 0.0154, 0.1667, 0.661], ["Ta", 0.816, 0.7639, 0.7104], ["Ta", 0.4966, 0.6881, 0.6661], ["O", 0.914, 0.597, 0.813], ["Ta", 0.9483, 0.4231, 0.8041], ["O", 0.4952, 0.5, 0.966], ["O", 0.3621, 0.5424, 0.9189], ["O", 0.0932, 0.2972, 0.7315], ["O", 0.1932, 0.0399, 0.8487], ["O", 0.1357, 0.5961, 0.7986], ["O", 0.8486, 0.3846, 0.7704], ["O", 0.7707, 0.127, 0.7426], ["O", 0.85, 0.1835, 0.6358], ["Ta", 0.5943, 0.0527, 0.768], ["O", 0.497, 0.0063, 0.9653], ["O", 0.642, 0.8173, 0.637], ["O", 0.1349, 0.7759, 0.7493], ["O", 0.8447, 0.4768, 0.6864], ["Ta", 0.6987, 0.6061, 0.896], ["O", 0.9777, 0.3229, 0.683], ["O", 0.6351, 0.2021, 0.9159], ["O", 0.7199, 0.6897, 0.8558], ["O", 0.716, 0.6737, 0.7997], ["Dy", 0.4066, 0.1208, 0.8232], ["O", 0.2521, 0.599, 0.735], ["Ta", 0.5039, 0.0264, 0.6782], ["Ta", 0.2917, 0.795, 0.7238], ["O", 0.9807, 0.7859, 0.6868], ["O", 0.5236, 0.1674, 0.8639], ["O", 0.9983, 0.9828, 0.9627], ["O", 0.3509, 0.1889, 0.9613], ["Ta", 0.9871, 0.6346, 0.6624], ["O", 0.8324, 0.1795, 0.9626], ["O", 0.9722, 0.4785, 0.9631], ["O", 0.4668, 0.821, 0.6908], ["Ta", 0.9336, 0.1117, 0.7362], ["Ta", 0.1221, 0.0767, 0.8827], ["O", 0.6495, 0.891, 0.7846], ["N", 0.4321, 0.8839, 0.7539], ["O", 0.337, 0.1655, 0.6372], ["Ta", 0.8118, 0.8685, 0.7884], ["O", 0.6385, 0.7518, 0.9023], ["Ta", 0.7172, 0.2489, 0.8748], ["Dy", 0.1677, 0.9873, 0.6677], ["O", 0.1973, 0.342, 0.9631], ["N", 0.998, 0.014, 0.6379], ["Ta", 0.066, 0.1519, 0.8183], ["O", 0.0022, 0.8652, 0.7925], ["Ta", 0.8152, 0.3216, 0.9414], ["O", 0.188, 0.1943, 0.6815], ["O", 0.5601, 0.8189, 0.8443], ["O", 0.145, 0.8087, 0.6373], ["Ta", 0.4278, 0.4058, 0.7862], ["Ta", 0.1696, 0.4689, 0.7037], ["Ta", 0.7361, 0.9059, 0.8621], ["O", 0.6398, 0.8226, 0.9625], ["Ta", 0.4826, 0.7397, 0.9334], ["N", 0.5834, 0.2376, 0.6882], ["Dy", 0.6795, 0.3838, 0.7334], ["O", 0.5505, 0.4499, 0.9148], ["O", 0.097, 0.2147, 0.8571], ["O", 0.4964, 0.4151, 0.749], ["O", 0.8842, 0.6933, 0.9118], ["O", 0.8257, 0.8836, 0.7444], ["O", 0.7089, 0.0936, 0.6821], ["O", 0.3488, 0.6682, 0.6362], ["O", 0.9222, 0.9629, 0.8886], ["O", 0.8839, 0.3715, 0.9023], ["O", 0.8517, 0.65, 0.636], ["Dy", 0.421, 0.345, 0.6707], ["O", 0.9789, 0.0838, 0.776], ["O", 0.4984, 0.5082, 0.637], ["O", 0.927, 0.0243, 0.6989], ["N", 0.3186, 0.9551, 0.6983], ["O", 0.1569, 0.9509, 0.9117], ["O", 0.1506, 0.3192, 0.6352], ["O", 0.4381, 0.8594, 0.914], ["O", 0.158, 0.8351, 0.9636], ["O", 0.5475, 0.0376, 0.8079], ["O", 0.0332, 0.3026, 0.808], ["O", 0.8159, 0.3358, 0.8363], ["O", 0.345, 0.6807, 0.9649], ["Ta", 0.7259, 0.545, 0.8292], ["Ta", 0.7805, 0.2895, 0.6669], ["N", 0.8697, 0.9763, 0.8277], ["O", 0.8573, 0.6875, 0.9658], ["O", 0.6884, 0.3257, 0.6345], ["O", 0.8018, 0.621, 0.7344], ["Ta", 0.0082, 0.8363, 0.9414], ["Dy", 0.4081, 0.0463, 0.9287], ["Dy", 0.4226, 0.7713, 0.8044], ["O", 0.7425, 0.0842, 0.8723], ["O", 0.2589, 0.2334, 0.9067], ["O", 0.6794, 0.3437, 0.9649], ["N", 0.5557, 0.3852, 0.8138], ["Ta", 0.097, 0.7601, 0.7896], ["O", 0.4891, 0.0032, 0.637], ["O", 0.2611, 0.2216, 0.7996], ["O", 0.2672, 0.8795, 0.8084], ["Ta", 0.3547, 0.3791, 0.9368], ["O", 0.139, 0.6319, 0.6887], ["O", 0.5459, 0.1919, 0.7604], ["N", 0.3366, 0.502, 0.6849], ["N", 0.6463, 0.6748, 0.6893], ["O", 0.9897, 0.4949, 0.6354], ["O", 0.4043, 0.5585, 0.7958]]}, "definitions": "The barrier for holes is the channel's valence edge less the insulator's, and that for electrons is the insulator's conduction edge less the channel's. By our own rule, the glass's valence edge passes over one filled level for every 20 anions, which in oxides usually puts it 0.2 to 0.7 eV under the highest, and with nitrogen can put it further. Its conduction edge passes over up to as many empty levels that are spread over fewer than ten atoms.", "run_times": ["r²SCAN and HSE06 on the channel's crystal in our DFT code (8 atoms): 8 s on 16 vCPUs (Intel Xeon).", "melt, quench and vibrations of the glass with PET-MAD, 6 runs (99 atoms): 1,376 to 2,006 s each on 4 vCPUs (AMD EPYC).", "r²SCAN relaxation of the glass in our DFT code, 6 runs (99 atoms): 185 to 943 s each on 16 vCPUs (Intel Xeon).", "levels of the glass in our DFT code, once with HSE06 and twice with dielectric-dependent PBE0, 6 runs (99 atoms): 320 to 649 s each on 16 vCPUs (Intel Xeon).", "melt and quench of the insulator on the channel with PET-MAD, 10 runs (275 atoms): 1,006 to 1,798 s each on 16 vCPUs (AMD EPYC).", "r²SCAN relaxation of the stack in our DFT code, 10 runs (371 atoms): 267 to 948 s each on 16 vCPUs (AMD EPYC, Intel Xeon)."]}